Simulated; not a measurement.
{"formula": "CH4FMgNa3O7P2", "space_group": "P2_1/m", "property": "electric field gradients and quadrupole couplings", "method": {"name": "r²SCAN+rVV10", "program": "dft", "known_error": "In our tests on 74 crystals, 83 quadrupole couplings of various elements lay typically 10% from the measured ones, and within 25% four times in five, though small ones can be far off."}, "notes": ["The gradients are for atoms at rest. Vzz is the tensor's principal value of largest size. A coupling is the size of eQVzz/h, for the isotope's tabulated quadrupole moment Q (Stone, IAEA, INDC(NDS)-0833, 2021). A site's number counts its element's sites in the structure's order.", "Our tests had no ²H. Where water or a CH₃, NH₃ or NH₄ group turns, a measured coupling is an average, and can be far smaller.", "The remaining notes are on the crystal's structure and ground state.", "The gap in r²SCAN+rVV10 is typically 20 to 30% too narrow, by our tests."], "caution": "Some of these results are doubtful; see the notes after them.", "structure": {"cell": {"a": 7.908, "b": 7.092, "c": 8.043, "beta": 118.43}, "sites": [["Na", "2e", 0.3861, 0.25, 0.2584], ["Na", "4f", 0.2017, 0.012, 0.48], ["Mg", "2a", 0, 0, 0], ["H", "4f", 0.1179, 0.1415, 0.7262], ["H", "4f", 0.4789, 0.1264, 0.9246], ["C", "2e", 0.5674, 0.25, 0.9382], ["P", "2e", 0.6224, 0.25, 0.7438], ["P", "2e", 0.774, 0.25, 0.1728], ["O", "2e", 0.0965, 0.25, 0.6419], ["O", "2e", 0.4344, 0.25, 0.5595], ["O", "2e", 0.6935, 0.25, 0.3114], ["O", "4f", 0.1055, 0.5735, 0.8091], ["O", "4f", 0.2602, 0.5702, 0.2328], ["F", "2e", 0.1025, 0.25, 0.013]], "relaxed_in": "r²SCAN+rVV10", "starting_structure": "a measured one from the Crystallography Open Database"}, "values": {"sites": {"Na1": {"Vzz_1e21_V_per_m2": -1.18, "asymmetry": 0.21, "Vzz_axis": "towards a neighbouring F", "isotope": "23Na", "quadrupole_coupling_size_MHz": 2.96, "highest_NQR_line_MHz": 1.49}, "Na2": {"Vzz_1e21_V_per_m2": 0.56, "asymmetry": 0.26, "Vzz_axis": "at 61° to its shortest bond (to O)", "isotope": "23Na", "quadrupole_coupling_size_MHz": 1.4, "highest_NQR_line_MHz": 0.706}, "Mg": {"Vzz_1e21_V_per_m2": -1.26, "asymmetry": 0.83, "isotope": "25Mg", "quadrupole_coupling_size_MHz": 6.08, "highest_NQR_line_MHz": 1.65}, "H1": {"Vzz_1e21_V_per_m2": 3.16, "asymmetry": 0.12, "isotope": "2H", "quadrupole_coupling_size_MHz": 0.218, "highest_NQR_line_MHz": 0.17}, "H2": {"Vzz_1e21_V_per_m2": 2.8, "asymmetry": 0.0, "isotope": "2H", "quadrupole_coupling_size_MHz": 0.194, "highest_NQR_line_MHz": 0.145}, "C": {"Vzz_1e21_V_per_m2": -0.49, "asymmetry": 0.79}, "P1": {"Vzz_1e21_V_per_m2": -0.94, "asymmetry": 0.24}, "P2": {"Vzz_1e21_V_per_m2": 0.88, "asymmetry": 0.94}, "O1": {"Vzz_1e21_V_per_m2": -13.0, "asymmetry": 0.77, "isotope": "17O", "quadrupole_coupling_size_MHz": 8.04, "highest_NQR_line_MHz": 2.21}, "O2": {"Vzz_1e21_V_per_m2": 7.83, "asymmetry": 0.08, "isotope": "17O", "quadrupole_coupling_size_MHz": 4.85, "highest_NQR_line_MHz": 1.45}, "O3": {"Vzz_1e21_V_per_m2": 7.79, "asymmetry": 0.18, "isotope": "17O", "quadrupole_coupling_size_MHz": 4.82, "highest_NQR_line_MHz": 1.44}, "O4": {"Vzz_1e21_V_per_m2": 7.9, "asymmetry": 0.21, "isotope": "17O", "quadrupole_coupling_size_MHz": 4.89, "highest_NQR_line_MHz": 1.45}, "O5": {"Vzz_1e21_V_per_m2": 7.96, "asymmetry": 0.09, "isotope": "17O", "quadrupole_coupling_size_MHz": 4.93, "highest_NQR_line_MHz": 1.48}, "F": {"Vzz_1e21_V_per_m2": 2.88, "asymmetry": 0.68}}}, "ground_state": {"method": "r²SCAN+rVV10", "program": "dft", "energy_above_hull_meV_per_atom": 49, "magnetic_order": "none"}, "notes_on_the_results": {"notes": ["Where the asymmetry is near 1, Vzz's sign and axis say little."]}, "run_times": {"this_property": ["r²SCAN+rVV10 single point with electric field gradients (38 atoms, 96 k-points): 19 s on 16 vCPUs (AMD EPYC)."]}}